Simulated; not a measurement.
{"formula": "Rh2O3", "space_group": "R-3c", "property": "each d shell's own U and V, and the gap and moments with them", "method": {"name": "linear response for U and V, starting from the crystal as relaxed in r²SCAN", "program": "dft", "settings": {"element": "Rh"}, "run_in": "PBEsol+U+V", "as_run": ["The DFT code calculated U and V by linear response in PBEsol, without spin and with no atom moved, and repeated that until they were self-consistent."], "by_quantity": ["band gap: PBEsol with its own U and V"], "in_general": "U, the repulsion within a d shell, and V, that with the ligands' p shells, come from their occupations' response to shifted levels, self-consistently in PBEsol, on the ground state's structure and magnetic order. A U belongs to its functional and orbitals, here the 2+ ions'. Gaps missed measured ones by 0.7 eV on average. A 3d oxide's valence top can be falsely O p, as in LiCoO₂. The DFT code calculates the states, their responses and each U and V. Our own scripts take means, gaps and orbitals' shares from its outputs, and the middle of any V that it gives only as a range.", "caveats": ["U and V are calculated, but the orbitals on which they act were chosen here partly for giving gaps nearer to some measured ones, perhaps including this crystal's."]}, "notes": ["The DFT code calculated U and V by linear response in PBEsol, without spin and with no atom moved, and repeated that until they were self-consistent."], "values": {"mean_U_by_linear_response_in_eV": 6.43, "mean_V_to_the_ligands_by_linear_response_in_eV": 1.14, "band_gap_by_PBEsol+U+V_in_eV": 3.05, "largest_moment_of_an_atom_by_PBEsol+U+V_in_μB": 0, "d_share_of_the_valence-band_top_by_PBEsol+U+V_in_%": 39}, "structure": {"cell": {"a": 5.139, "c": 13.879}, "sites": [["Rh", "12c", 0, 0, 0.151], ["O", "18e", 0.2998, 0, 0.25]], "relaxed_in": "r²SCAN", "starting_structure": "a calculated one from the Materials Project"}, "notes_on_the_results": {"notes": ["U: Rh 6.43 eV. V: Rh–O 1.21 eV at 2.03 Å and 1.07 eV at 2.06 Å.", "Raising the d levels of one Rh atom drives electrons out of its shell at 0.231 per eV with the potential held, and at 0.100 once the other electrons have responded. U is roughly the difference of those two rates' reciprocals.", "Occupations of the natural d orbitals, out of 1: Rh, 7.40 electrons, 0.98 × 3, 0.37 × 2 of each spin.", "Band gap: U and V give 3.05 eV, the same U alone gives 2.95 eV, and plain PBEsol gives 0.56 eV.", "Within 0.3 eV of the k-mesh's band edges, the valence band is 59% O p and 39% Rh d, and the conduction band 78% Rh d and 11% O p. Here d is counted on the 2+ ions' orbitals. So large a U sinks the filled d levels too far: the top came out mostly O p even in oxides whose real top is a 3d shell's, such as LiCoO₂, so this can't show whether the real top is d or p."]}, "run_times": {"this_calculation": ["PBEsol+U+V self-consistent Hubbard parameters by DFPT with ground states and bands (10 atoms, 3×3×3 k-mesh, 9-point q-mesh): 1.8 min on 16 vCPUs (Intel Xeon)."]}}